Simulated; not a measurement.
{"fragment": "CCHCHCHCC", "formula": "C6H3", "face": "RuAl(110)", "about": "Part of a network of reactions for the thermal atomic layer deposition of RuAl on itself. The slab was cut from the crystal at rev-vdW-DF2's lattice (a = 2.993 Å), and is 6.3 Å thick, with its lowest 50% of atoms held and Al and Ru outermost. In rev-vdW-DF2 its surface energy is 42% above that of the lowest face that was tried, (100), at chemical potentials midway between those of the film's equilibria with its two neighbouring solids. In rev-vdW-DF2's tests of this slab with Cl, CO and an adatom, a finer k-mesh than the energies' moved an energy of adsorption by up to 0.007 eV (0.4%), a wider cell (where the site was the same) by 0.01 eV (0.6%), and more held layers by 0.05 eV (2.7%), where the percentages are of those energies' mean size. The clean slab has no moment in rev-vdW-DF2, but r²SCAN+rVV10 has a magnetic state that is 1 meV an atom lower, which isn't used.", "method": "Plane-wave PAW DFT. rev-vdW-DF2 made the structures and vibrations, from starts that learned potentials proposed, and r²SCAN+rVV10, optB88-vdW and RPBE are single points on those structures. optB88-vdW is close kin to rev-vdW-DF2, so their agreement shows little, and RPBE has no dispersion, so it binds large fragments too weakly. A star marks what is adsorbed. Each fragment is alone in its cell on a clean face, where a film that grows is crowded and rough. Energies are electronic, with no zero-point energy unless they say so. The slab is Al32Ru32, with its lowest 32 atoms held, in a cell of 1.01 nm² by 25 Å, with a dipole correction. Its k-mesh is 2×2 shifted for structures and 3×3 for energies, which are extrapolated from a Gaussian smearing of 0.2 eV. Each energy had a search for lower electronic states. rev-vdW-DF2's also tested for a magnet, and the other methods have spin only where it found one. Free molecules and solids were relaxed in rev-vdW-DF2 too, in cells and meshes of their own, and each method has one cutoff for them and the slab. Atoms count as bonded within 1.22 times the sum of their covalent radii plus 0.1 Å, and hollows of different stacking aren't told apart. Wavenumbers are with the slab held still, so by the reduced mass the stretch of a bond to one of its atoms is too low, by up to about half where that atom is much the lighter.", "search": "The learned potential PET-MAD relaxed 112 starts, which were made by docking it at random sites. It then tried 96 changes to the lowest. Another learned potential relaxed 144 more starts. DFT relaxed 5 of the proposed structures.", "known_errors": ["Against 9 binding energies of H, O and small molecules on Ru, Rh and Ir, derived from measurements, the mean absolute error was 0.33 eV (29% of the mean size) in rev-vdW-DF2, 0.49 (43%) in r²SCAN+rVV10, 0.33 (29%) in optB88-vdW and 0.29 (25%) in RPBE. In rev-vdW-DF2, all of them were too strong. RPBE's error is mostly that of NH₃ and two alkanes, which it binds too weakly or not at all. In rev-vdW-DF2, 7 differences between them of over 0.2 eV (0.61 on average) were 25% off, and 100% had the right sign. So rev-vdW-DF2 missed our pass mark (0.2 eV and 25%, with differences under 50% off and 85% right in sign). Trends between faces are barely tested. No measured case had a halogen, a precursor or a large ligand, or was on Mo or a compound.", "A random 75 early fragments were searched again, about three times as hard and from another seed. In rev-vdW-DF2 that found a state over 0.1 eV lower (3% of a mean formation energy) in 6 of them, by at most 0.8 eV. The larger ones among them had had about 50 to 65 starts on PET-MAD, where later ones have 112."], "first_starts_that_became_something_else_on_PET-MAD": {"cyclo[CCCCHCHCH]*": 4, "cyclo[C(C)CCHCHCH]*": 2}, "formation_energy_eV": {"reaction": "6 CH4(g) → CCHCHCHCC* + 10.5 H2(g)", "rev-vdW-DF2": 6.46, "r²SCAN+rVV10": 7.22, "optB88-vdW": 6.5, "RPBE": 8.06, "range": "1.60 eV, 23% of their mean size (0.76 eV without RPBE)", "signs": "agree"}, "in_rev-vdW-DF2": {"bonded": "C to 1 Al and 2 Ru (×2); C to 1 Ru", "bonds_to_the_slab_Å": {"C1–Ru(s)": [1.88, 2.19], "C1–Al(s)": [2.48], "C2–Ru(s)": [2.08], "C9–Ru(s)": [1.95, 2.01], "C9–Al(s)": [2.32]}, "own_bonds_Å": {"C1–C2": 1.34, "C2–C3": 1.38, "C3–H4": 1.09, "C3–C5": 1.4, "C5–H6": 1.09, "C5–C7": 1.4, "C7–H8": 1.09, "C7–C9": 1.4}, "bader_charge_e": -1.31, "bader_charges_e": {"C1": -0.6, "C2": -0.22, "C3": 0.04, "H4": 0.05, "C5": 0.0, "H6": 0.03, "C7": -0.01, "H8": 0.04, "C9": -0.64}, "work_function_eV": {"clean": 4.91, "with_it": 4.41}, "d_band_centre_of_the_bonded_atoms_when_clean_eV": -0.83, "largest_move_of_a_slab_atom_Å": 0.38, "wavenumbers_cm-1": "49 86 174 223 294 324 354 383 399 519 549 642 718 829 853 941 992 1083 1165 1198 1338 1412 1472 1657 3044 3061 3088", "poses_and_their_eV_above_it_on_the_structures_mesh": [["C to 1 Al and 2 Ru (×2); C to 1 Ru", 0.0], ["C to 1 Al and 2 Ru (×3)", 0.05], ["C to 1 Al and 2 Ru (×2); C to 1 Al and 1 Ru; C to 1 Ru", 0.15], ["C to 1 Al and 2 Ru (×3); C to 1 Al and 1 Ru (×2); C to 1 Ru", 0.25], ["C to 1 Al and 2 Ru (×2); C to 1 Al and 1 Ru", 0.33]], "structure_Å": "C1 0.00 0.00 1.43; C2 -0.51 -0.94 2.24; C3 -0.64 -1.39 3.53; H4 -0.27 -0.77 4.35; C5 -1.18 -2.65 3.80; H6 -1.26 -2.99 4.83; C7 -1.63 -3.51 2.79; H8 -2.04 -4.48 3.08; C9 -1.62 -3.20 1.42; Al(s) -1.81 0.91 0.00; Ru(s) -0.95 -1.65 0.33; Ru(s) 0.83 0.92 0.02; Al(s) 0.01 -4.06 0.03; Ru(s) -2.65 -4.04 0.00"}, "run_times": ["a search for a fragment's poses with the learned potential PET-MAD (73 atoms): 482 s on 16 vCPUs (AMD EPYC).", "relaxations with a learned potential, and not DFT (73 atoms): 15 s on one shared H100.", "rev-vdW-DF2 relaxation of a slab, 6 runs (64 to 73 atoms): 22 to 179 s each on 16 vCPUs (AMD EPYC, Intel Xeon).", "rev-vdW-DF2 single point on a slab, with a search for lower electronic states, 4 runs (64 to 73 atoms): 15 to 615 s each on 16 vCPUs (AMD EPYC, Intel Xeon).", "r²SCAN+rVV10 single point on a slab, with a search for lower electronic states, 2 runs (64 to 73 atoms): 88 to 202 s each on 16 vCPUs (Intel Xeon).", "optB88-vdW single point on a slab, with a search for lower electronic states, 2 runs (64 to 73 atoms): 29 to 53 s each on 16 vCPUs (AMD EPYC).", "RPBE single point on a slab, with a search for lower electronic states, 2 runs (64 to 73 atoms): 24 to 38 s each on 16 vCPUs (AMD EPYC, Intel Xeon).", "rev-vdW-DF2 force constants of an adsorbate by finite differences in the DFT code, 2 runs (73 atoms): 354 to 514 s each on 16 vCPUs (AMD EPYC, Intel Xeon)."]}